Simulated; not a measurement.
{"material": "Sn(100) on Sr₂TiO₄(001) (K₂NiF₄ structure)", "family": "metal films on oxides and halides", "design": {"metal": "Sn(100)", "substrate": "Sr2TiO4(001)"}, "interface": "Sn(100) on Sr₂TiO₄(001) (K₂NiF₄ structure)", "metal_structure": "β-tin", "model": "A clean film on a clean face, at 0 K. It is strained to a common cell with at least six of its atoms to a layer, and never to a smaller one or a multiple of that, even where the two lattices match, so it usually meets the face at many different sites. The work of adhesion is the work to part them, or twice the metal's surface energy if that is less. The contact angle follows from it by the Young–Dupré equation.", "method": "r²SCAN+rVV10 with PAW at 450 eV, in the DFT code. The learned potential PET-MAD searched for the face's reconstruction and the film's placing, and DFT relaxed the lowest that it found, with the ceramic's lower half held and the film's outer layers rigid. There is no dipole correction. Each material's crystal and surface energy, and an insulator's band edges, were calculated once beforehand, and aren't among this design's timed runs.", "check_against_measurements": {"summary": "The work of adhesion was compared with published wetting, mostly read at second hand (Harding 1970, Ogino 1973, Li 1992, Gladkikh 2015, and others). Nearly all is of liquid drops, whose works were divided by 0.78, the median ratio of the liquids' measured tensions to the calculated surface energies. On 46 pairs, changes were 0.73 J/m² off, against 0.84 for predicting none, but changes of substrate alone were no better than predicting none, and Fe, Co and Ni on silica came out about 1 J/m² too low. So the least change is supported only for a change of metal. A single contact angle, fitted to all pairs, does better, at 0.60. Pairs that reacted in the laboratory were left out, though some are allowed here, such as Ti on MgO. The angle was not scored, and the height and the barrier are unchecked. Three pairs that were found later, on Y₂O₃ and BaTiO₃, were missed by 0.4 to 0.6 J/m², and leave those figures nearly as they are. Only 16 of the listed crystals were compared, so the rest are unchecked, as are films of Sb, Bi and compounds.", "properties": {"work of adhesion": {"bar": "missed, with an error in a change of 0.73 J/m² where at most 0.45 was allowed, and 73% of signs right where 80% were needed", "least_change_taken_as_resolved": "0.8 J/m²"}}, "failed": {"a work of adhesion's change between two substrates": "an error in a change of 0.68 J/m², against a bar of 0.45 and 0.60 for predicting no change"}}, "warnings": ["A barrier below about 1 eV may be no barrier at all, since r²SCAN's Fermi level stops near its own conduction edge, which lies up to 0.8 eV below HSE06's.", "There is no Hubbard U, and no spin unless the metal is a magnet, so electrons that pass to the oxide's cations are poorly described."], "caution": "Some of these results are doubtful; see the notes after them.", "work_of_adhesion_J_per_m2": 0.75, "work_to_part_J_per_m2": 0.75, "work_to_part_before_sides_relax_J_per_m2": 1.11, "work_to_part_by_PET_MAD_J_per_m2": 0.41, "given_back_as_sides_relax_J_per_m2": {"film": 0.18, "ceramic": 0.19}, "contact_angle_degrees": 75, "metal_surface_energy_J_per_m2": 0.59, "ceramic_surface_energy_mean_of_both_faces_J_per_m2": 0.91, "first_layer_above_highest_ceramic_atom_angstrom": 2.91, "first_layer_to_nearest_ceramic_atom": {"Sn–O": {"least_angstrom": 2.13, "mean_angstrom": 3.42, "film_atoms": 8, "film_atoms_near_the_least": 2, "near_means_within_angstrom": 0.35}, "Sn–Sr": {"least_angstrom": 3.41, "mean_angstrom": 3.62, "film_atoms": 8, "film_atoms_near_the_least": 8, "near_means_within_angstrom": 0.35}, "Sn–Ti": {"least_angstrom": 4.37, "mean_angstrom": 5.28, "film_atoms": 8, "film_atoms_near_the_least": 2, "near_means_within_angstrom": 0.35}}, "in_the_top_angstrom_of_a_cell_of_the_bare_face": "1 O and 1 Sr", "area_angstrom2": 75.1, "film_principal_strains": [0.0443, -0.029], "angle_as_laid_between_film_shortest_in_plane_bond_and_face_shortest_repeat_degrees": 4.4, "k_mesh": [3, 3, 1], "electron_barrier_with_HSE06_edges_eV": 0.5, "ceramic_HSE06_gap_on_its_mesh_eV": 3.54, "barrier_range_over_the_middle_atoms_eV": 0.89, "barrier_definition": "The bulk's HSE06 conduction edge, lined up on the electrostatic potential at the slab's middle atoms, less the slab's r²SCAN+rVV10 Fermi level. The range is the span of those atoms' line-ups. That span is between single sites of a thin, relaxed slab, and isn't the mean's error. In 173 test designs the innermost atoms alone moved the mean by at most about 0.25 eV.", "bulk_HSE06_and_r2SCAN_edges_seconds_on_16_CPUs": 85, "crystals": ["Sr₂TiO₄ is indexed in I4/mmm, with a = 3.875 Å, c = 12.558 Å, as DFT relaxed it. It started from the Crystallography Open Database's entry 1517788, which PET-MAD relaxed first."], "structure_relaxed_by_PET_MAD": {"cell_angstrom": [[3.875, 7.75, 0.0], [-7.75, 3.875, 0.0], [0.0, 0.0, 33.266]], "elements": ["O", "O", "O", "O", "O", "Sr", "Sr", "Sr", "Sr", "Sr", "Ti", "Ti", "Ti", "Ti", "Ti", "O", "O", "O", "O", "O", "O", "O", "O", "O", "O", "Sr", "Sr", "Sr", "Sr", "Sr", "O", "O", "O", "O", "O", "O", "O", "O", "O", "O", "Sr", "Sr", "Sr", "Sr", "Sr", "Ti", "Ti", "Ti", "Ti", "Ti", "O", "O", "O", "O", "O", "O", "O", "O", "O", "O", "Sr", "Sr", "Sr", "Sr", "Sr", "O", "O", "O", "O", "O", "Sn", "Sn", "Sn", "Sn", "Sn", "Sn", "Sn", "Sn", "Sn", "Sn", "Sn", "Sn", "Sn", "Sn", "Sn", "Sn", "Sn", "Sn", "Sn", "Sn", "Sn", "Sn", "Sn", "Sn", "Sn", "Sn", "Sn", "Sn", "Sn", "Sn", "Sn", "Sn"], "positions_angstrom": [[-3.874, 3.878, 5.5], [-3.874, 7.753, 5.5], [0.001, 0.003, 5.5], [0.001, 3.878, 5.5], [0.001, 7.753, 5.5], [-1.941, 5.809, 5.659], [-1.941, 9.684, 5.659], [-5.816, 5.809, 5.659], [1.934, 5.809, 5.659], [-1.941, 1.934, 5.659], [-3.876, 3.873, 7.447], [-3.876, 7.748, 7.447], [-3.876, 11.623, 7.447], [-0.001, 3.873, 7.447], [-0.001, 7.748, 7.447], [-1.939, 3.872, 7.456], [-1.939, 7.747, 7.456], [-5.814, 3.872, 7.456], [1.936, 3.872, 7.456], [1.936, 7.747, 7.456], [-3.879, 5.811, 7.457], [-3.879, 9.686, 7.457], [-0.004, 1.936, 7.457], [-0.004, 5.811, 7.457], [-0.004, 9.686, 7.457], [-1.938, 5.812, 9.307], [-1.938, 9.687, 9.307], [-5.812, 5.812, 9.307], [1.938, 5.812, 9.307], [-1.938, 1.938, 9.307], [-3.875, 3.875, 9.466], [-3.875, 7.75, 9.466], [0.0, 0.0, 9.466], [0.0, 3.875, 9.466], [0.0, 7.75, 9.466], [-1.868, 5.776, 11.794], [-1.927, 9.683, 11.779], [-5.863, 5.842, 11.793], [1.921, 5.858, 11.844], [-1.907, 1.886, 11.844], [-3.906, 3.904, 11.946], [-3.832, 7.718, 11.946], [0.088, 0.008, 11.938], [0.006, 3.874, 11.952], [-0.077, 7.741, 11.938], [-1.939, 5.794, 13.843], [-1.931, 9.686, 13.83], [-5.798, 5.829, 13.842], [1.954, 5.825, 13.712], [-1.941, 1.923, 13.712], [-3.865, 5.809, 13.736], [-3.883, 9.697, 13.803], [-0.021, 1.941, 13.882], [0.042, 5.805, 13.887], [0.028, 9.673, 13.809], [-1.931, 3.835, 13.835], [-1.929, 7.739, 13.773], [-5.801, 3.881, 13.773], [1.952, 3.91, 13.834], [1.949, 7.748, 13.938], [-3.892, 3.883, 15.677], [-3.842, 7.739, 15.671], [0.085, 0.033, 15.65], [0.01, 3.876, 15.703], [-0.066, 7.717, 15.654], [-1.969, 5.818, 15.71], [-1.929, 9.684, 15.699], [-5.762, 5.803, 15.709], [2.035, 5.77, 16.007], [-2.005, 1.975, 16.007], [-2.583, 11.032, 19.141], [-5.491, 9.952, 18.101], [-7.239, 15.997, 19.187], [-4.292, 17.022, 19.13], [-3.383, 13.975, 19.129], [-6.07, 13.287, 18.102], [-0.433, 14.994, 19.184], [-8.957, 12.215, 19.15], [-1.732, 14.619, 21.912], [-4.641, 13.607, 21.825], [-2.67, 7.799, 21.9], [-7.5, 12.692, 21.805], [-1.11, 11.586, 21.897], [-4.025, 10.571, 21.801], [-5.918, 16.394, 21.91], [-3.007, 17.403, 21.818], [-1.993, 11.268, 24.833], [-4.899, 10.3, 24.833], [-6.836, 16.112, 24.833], [-3.93, 17.081, 24.833], [-3.688, 13.932, 24.833], [-6.594, 12.964, 24.833], [-0.782, 14.901, 24.833], [-9.5, 11.995, 24.833], [-1.508, 14.659, 27.766], [-4.414, 13.69, 27.766], [-2.477, 7.878, 27.766], [-7.321, 12.722, 27.766], [-1.266, 11.511, 27.766], [-4.172, 10.542, 27.766], [-6.11, 16.354, 27.766], [-3.204, 17.323, 27.766]]}, "structure_relaxed_by_DFT": {"cell_angstrom": [[3.875, 7.75, 0.0], [-7.75, 3.875, 0.0], [0.0, 0.0, 33.266]], "elements": ["O", "O", "O", "O", "O", "Sr", "Sr", "Sr", "Sr", "Sr", "Ti", "Ti", "Ti", "Ti", "Ti", "O", "O", "O", "O", "O", "O", "O", "O", "O", "O", "Sr", "Sr", "Sr", "Sr", "Sr", "O", "O", "O", "O", "O", "O", "O", "O", "O", "O", "Sr", "Sr", "Sr", "Sr", "Sr", "Ti", "Ti", "Ti", "Ti", "Ti", "O", "O", "O", "O", "O", "O", "O", "O", "O", "O", "Sr", "Sr", "Sr", "Sr", "Sr", "O", "O", "O", "O", "O", "Sn", "Sn", "Sn", "Sn", "Sn", "Sn", "Sn", "Sn", "Sn", "Sn", "Sn", "Sn", "Sn", "Sn", "Sn", "Sn", "Sn", "Sn", "Sn", "Sn", "Sn", "Sn", "Sn", "Sn", "Sn", "Sn", "Sn", "Sn", "Sn", "Sn", "Sn", "Sn"], "positions_angstrom": [[-3.874, 3.878, 5.5], [-3.874, 7.753, 5.5], [0.001, 0.003, 5.5], [0.001, 3.878, 5.5], [0.001, 7.753, 5.5], [-1.941, 5.809, 5.659], [-1.941, 9.684, 5.659], [-5.816, 5.809, 5.659], [1.934, 5.809, 5.659], [-1.941, 1.934, 5.659], [-3.876, 3.873, 7.447], [-3.876, 7.748, 7.447], [-3.876, 11.623, 7.447], [-0.001, 3.873, 7.447], [-0.001, 7.748, 7.447], [-1.939, 3.872, 7.456], [-1.939, 7.747, 7.456], [-5.814, 3.872, 7.456], [1.936, 3.872, 7.456], [1.936, 7.747, 7.456], [-3.879, 5.811, 7.457], [-3.879, 9.686, 7.457], [-0.004, 1.936, 7.457], [-0.004, 5.811, 7.457], [-0.004, 9.686, 7.457], [-1.938, 5.812, 9.307], [-1.938, 9.687, 9.307], [-5.812, 5.812, 9.307], [1.938, 5.812, 9.307], [-1.938, 1.938, 9.307], [-3.875, 3.875, 9.466], [-3.875, 7.75, 9.466], [0.0, 0.0, 9.466], [0.0, 3.875, 9.466], [0.0, 7.75, 9.466], [-1.878, 5.782, 11.769], [-1.931, 9.688, 11.756], [-5.86, 5.844, 11.769], [1.924, 5.862, 11.819], [-1.912, 1.89, 11.818], [-3.904, 3.903, 11.938], [-3.836, 7.722, 11.938], [0.078, 0.008, 11.931], [0.006, 3.876, 11.946], [-0.067, 7.741, 11.931], [-1.937, 5.796, 13.824], [-1.93, 9.688, 13.809], [-5.798, 5.83, 13.822], [1.956, 5.823, 13.7], [-1.942, 1.927, 13.698], [-3.868, 5.813, 13.727], [-3.881, 9.699, 13.778], [-0.022, 1.944, 13.853], [0.036, 5.807, 13.854], [0.02, 9.676, 13.779], [-1.936, 3.842, 13.806], [-1.932, 7.742, 13.752], [-5.804, 3.884, 13.751], [1.951, 3.909, 13.806], [1.945, 7.751, 13.91], [-3.889, 3.889, 15.661], [-3.845, 7.736, 15.658], [0.088, 0.023, 15.626], [0.008, 3.876, 15.69], [-0.069, 7.73, 15.63], [-1.966, 5.819, 15.691], [-1.93, 9.688, 15.68], [-5.771, 5.806, 15.69], [2.037, 5.76, 15.949], [-2.021, 1.99, 15.953], [-2.632, 11.018, 19.143], [-5.51, 9.973, 18.048], [-7.253, 16.01, 19.158], [-4.298, 17.013, 19.08], [-3.39, 13.988, 19.071], [-6.065, 13.276, 18.054], [-0.435, 14.994, 19.159], [-8.934, 12.231, 19.15], [-1.786, 14.603, 21.877], [-4.672, 13.58, 21.742], [-2.757, 7.782, 21.855], [-7.558, 12.656, 21.825], [-1.036, 11.594, 21.845], [-3.981, 10.596, 21.818], [-5.88, 16.401, 21.875], [-2.99, 17.425, 21.743], [-1.995, 11.269, 24.737], [-4.901, 10.3, 24.737], [-6.838, 16.112, 24.737], [-3.932, 17.081, 24.737], [-3.69, 13.933, 24.737], [-6.596, 12.964, 24.737], [-0.784, 14.902, 24.737], [-9.503, 11.995, 24.737], [-1.51, 14.659, 27.67], [-4.417, 13.691, 27.67], [-2.479, 7.878, 27.67], [-7.323, 12.722, 27.67], [-1.268, 11.511, 27.67], [-4.175, 10.542, 27.67], [-6.112, 16.355, 27.67], [-3.206, 17.324, 27.67]]}, "notes_on_the_results": {"warnings": ["The first layer's atoms have moved sideways against one another by 0.5 Å in rms, so that layer has turned or rearranged under the rest of the film, and the results are for that structure. In PET-MAD this placing takes 0.41 J/m² to part, against a median of 0.38 for all 16.", "The first layer has been pulled out of shape. For 2 of its 8 Sn, the nearest atom of the film's other layers is 3.95 Å away, against 3.03 Å as it was laid. Parting the film just behind that layer wasn't calculated.", "The ceramic's top, from which the height is taken, is at its highest O, and 0.23 Å above the bare face's. Of the atoms in its outer 1 Å, 2 of 5 O have risen by 0.23 Å and 3 of 5 Sr have risen by 0.10 to 0.14 Å. The rest have kept their heights within 0.1 Å."]}, "run_times": ["search of a film's placings with PET-MAD (102 atoms): 93 s on 16 vCPUs (AMD EPYC).", "r²SCAN+rVV10 relaxation of a slab, 5 runs (32 to 102 atoms): 38 to 525 s each on 16 vCPUs (AMD EPYC, Intel Xeon).", "r²SCAN+rVV10 levels of a slab (102 atoms): 167 s on 16 vCPUs (Intel Xeon)."]}